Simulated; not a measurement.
{"material": "amorphous Si₄₃La₂₄Nb₁₉Bi₁₄ oxide", "nominal_atomic_percent": {"Bi": 4.82, "La": 8.26, "Nb": 6.54, "O": 65.58, "Si": 14.8}, "how_its_cells_were_made": "The learned potential PET-MAD-S 1.6 cooled 6 melts of about 102 atoms (starting temperature 3700 to 4100 K) at 80 to 91 K/ps, with its pressure corrected to DFT's, to 45% of their starting temperature, and then to 300 K in a few ps. VASP, in r²SCAN+rVV10 without spin, then relaxed each glass's atoms and volume at 0 K. Springs kept the hot anions from pairing. So fast a quench leaves more disorder than a real glass has, and the composition may really crystallise or unmix.", "cell": "Number 4 of 6. One cell's values scatter about the glass's.", "atoms_in_the_cell": {"Bi": 5, "La": 8, "Nb": 7, "O": 67, "Si": 15}, "structure": {"method": "A learned potential's quench, last relaxed in r²SCAN+rVV10 by our DFT code.", "cubic_cell_side_angstrom": 11.49, "positions_angstrom": {"Bi": [[2.96, 6.07, 5.85], [7.55, 7.77, 5.46], [1.87, 1.74, 5.46], [8.24, 0.75, 0.67], [5.31, 2.53, 11.2]], "La": [[4.23, 6.56, 9.54], [2.47, 2.46, 8.86], [10.75, 4.55, 11.12], [10.69, 4.28, 7.14], [5.43, 0.92, 5.93], [0.74, 9.77, 9.59], [3.87, 8.8, 0.95], [5.83, 10.56, 9.64]], "Nb": [[2.71, 4.96, 0.89], [1.32, 1.84, 1.72], [7.41, 7.31, 1.89], [10.54, 1.45, 9.29], [7.68, 4.14, 2.36], [0.26, 10.02, 1.98], [3.45, 9.4, 6.8]], "O": [[2.56, 8.48, 5.15], [5.99, 4.5, 10.9], [5.02, 2.91, 8.82], [8.95, 7.9, 0.88], [1.32, 8.33, 1.68], [2.83, 4.32, 10.62], [10.58, 4.66, 4.46], [11.13, 8.02, 7.93], [2.5, 1.46, 0.19], [6.87, 1.18, 10.67], [9.49, 3.21, 2.49], [8.18, 10.24, 11.17], [2.15, 10.35, 11.38], [4.59, 11.1, 0.39], [0.8, 6.0, 0.68], [11.35, 3.17, 9.31], [9.72, 1.73, 10.96], [2.92, 3.42, 4.55], [10.0, 11.04, 8.78], [1.64, 10.36, 3.34], [3.5, 10.75, 5.23], [8.32, 4.32, 9.36], [3.78, 3.7, 1.96], [3.71, 6.42, 0.42], [1.13, 6.08, 6.95], [3.85, 7.52, 7.18], [0.73, 0.71, 9.42], [0.12, 0.46, 1.49], [11.27, 6.84, 3.16], [4.1, 9.23, 3.12], [4.58, 8.67, 10.04], [9.47, 6.93, 5.16], [8.78, 6.64, 7.82], [2.08, 10.05, 7.75], [1.81, 7.44, 9.29], [8.82, 9.12, 7.45], [8.06, 4.57, 6.82], [10.36, 9.74, 2.93], [5.01, 10.23, 7.31], [2.77, 1.48, 2.87], [9.53, 8.32, 9.88], [10.78, 9.68, 0.17], [3.44, 1.68, 6.85], [6.92, 2.73, 1.43], [8.88, 5.87, 2.81], [3.59, 4.74, 7.59], [7.54, 1.77, 5.87], [6.43, 5.99, 5.3], [6.49, 5.58, 2.11], [0.96, 3.48, 0.93], [11.18, 5.74, 9.09], [7.4, 11.27, 8.02], [5.11, 2.04, 3.85], [3.69, 0.45, 9.64], [5.64, 3.62, 6.22], [8.46, 4.89, 0.42], [0.39, 2.54, 3.38], [6.18, 8.12, 0.9], [6.04, 5.33, 8.07], [7.33, 8.28, 3.45], [2.24, 5.95, 2.68], [7.45, 3.87, 4.22], [9.64, 2.05, 7.6], [10.01, 2.27, 5.08], [9.38, 11.37, 6.22], [7.3, 6.42, 9.81], [1.0, 3.0, 6.88]], "Si": [[9.3, 9.07, 11.32], [3.22, 0.08, 11.15], [10.04, 6.12, 3.89], [7.47, 5.03, 10.65], [3.79, 2.74, 3.34], [1.01, 6.8, 2.11], [8.84, 10.74, 7.64], [9.55, 7.97, 8.32], [10.46, 3.14, 3.78], [5.05, 4.05, 7.69], [0.7, 6.79, 8.37], [6.92, 4.47, 5.62], [9.05, 1.48, 6.15], [2.93, 9.7, 4.08], [7.69, 5.46, 8.3]]}}, "density": {"method": "The volume that VASP's r²SCAN+rVV10 gave after the learned potential's quench.", "known_error": "It was 4% from the measured density (root mean square) in 45 oxide glasses and dense films.", "g_per_cm3": 4.71}, "thermal_conductivity": {"method": "Calculated by the harmonic theory of Allen and Feldman, in r²SCAN+rVV10 without spin, by our plane-wave PAW DFT code. That relaxed the cell's atoms again at its volume, to 0.003 eV/Å, and found its force constants by perturbation theory, at 500 eV and Γ. They were interpolated to 4×4×4 wavevectors, with the long-ranged forces of the Born charges. A mode's diffusivity sums its couplings to the others by the heat flux, and we gave that sum's delta function a Gaussian's standard deviation of 1.1 meV, which is four spacings of the lower half of the modes. The modes have Bose–Einstein statistics, and the structure is frozen at every temperature. Anharmonicity, the long free paths of sound waves, any electrons' heat and a film's interfaces are left out.", "known_error": "It usually reads low, and it failed its check on films. For about 55 bulk oxide glasses at room temperature, it gave a median 0.8 of the measured value, and 0.65 to 1.1 for eight in ten. About a quarter of those were measured as diffusivities, which we multiplied by our own heat capacities. For 19 oxide and nitride films the median was 0.8 too, but that range was 0.5 to 1.6, and it predicted the changes between one laboratory's films no better than assuming none. In–Zn and In–Ga–Zn oxides read 0.45 to 0.75, and no oxide of Hf or Zr could be checked. Other temperatures are nearly unchecked, and the cold values can be much lower still, as Si₃N₄'s was at 100 K.", "at_300_k_w_per_m_k": 0.55, "along_x_y_and_z_at_300_k_w_per_m_k": [0.499, 0.566, 0.585], "by_temperature_w_per_m_k": {"100 K": 0.314, "150 K": 0.407, "200 K": 0.47, "250 K": 0.516, "300 K": 0.55, "400 K": 0.595, "500 K": 0.623, "600 K": 0.641}}, "dielectric_response": {"method": "Perturbation theory in r²SCAN+rVV10 by our DFT code, on a shifted 2×2×2 mesh, with the ions' part from the harmonic modes at Γ. One soft mode can dominate that part in a cell.", "known_error": "These weren't themselves checked against measurements. In 356 oxide cells both constants were a median 2% above those of a method in VASP, whose static constant erred by about 25% against measured oxides. That one was 1.6 to 1.8 times too high for five of nine films with much La or Zr, and only 0.4 to 0.6 of the four highest measured constants, those of Nb₂O₅, SrTa₂O₆, LaLuO₃ and a bismuth borate.", "electronic_dielectric_constant": 3.41, "static_dielectric_constant": 12.2, "mean_born_charges_e": {"Bi": 3.7, "La": 4.19, "Nb": 5.04, "O": -2.06, "Si": 3.4}}, "run_times": ["r²SCAN+rVV10 relaxation, perturbation theory with a field and Allen–Feldman sums in our DFT code (102 atoms): 688 s on 16 vCPUs (AMD EPYC)."]}